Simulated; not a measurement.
{"formula": "C10H14B2Cl4N2O4Pd", "space_group": "P-1", "property": "band gap", "method": {"name": "HSE06, without phonons or spin–orbit coupling, but for the values that name the coupling", "program": "dft", "known_error": ""}, "notes": ["If this gap lies between the filled and the empty d levels of Pd, excitations within that shell can absorb light far below it.", "Coordinates of k are in the reciprocal axes of the conventional cell."], "caution": "The crystal's structure or ground state is in some doubt; see the notes after the results.", "structure": {"cell": {"a": 7.804, "b": 7.31, "c": 8.24, "alpha": 62, "beta": 84.47, "gamma": 78.56}, "sites": [["N", "2i", 0.5162, 0.8082, 0.3647], ["H", "2i", 0.0441, 0.6442, 0.5139], ["H", "2i", 0.1076, 0.343, -0.02], ["H", "2i", 0.2836, 0.7276, 0.3531], ["H", "2i", 0.2634, 0.2647, 0.2776], ["H", "2i", 0.2465, 0.1135, 0.6238], ["H", "2i", 0.5269, 0.8735, 0.2241], ["H", "2i", 0.5321, 0.4058, 0.1206], ["Pd", "1a", 0, 0, 0], ["B", "2i", 0.1877, 0.5385, 0.7353], ["C", "2i", 0.3736, 0.7254, 0.4461], ["C", "2i", 0.3503, 0.6455, 0.6344], ["C", "2i", 0.3675, 0.2672, 0.3539], ["C", "2i", 0.3544, 0.1861, 0.5422], ["C", "2i", 0.5166, 0.3482, 0.2671], ["O", "2i", 0.0497, 0.5428, 0.6428], ["O", "2i", 0.2008, 0.4229, 0.9205], ["Cl", "2i", 0.0161, 0.0434, 0.2586], ["Cl", "2i", 0.3006, 0.8903, 0.0042]], "relaxed_in": "r²SCAN+rVV10", "starting_structure": "a measured one from the Crystallography Open Database"}, "values": {"band_gap_eV": 3.32, "gap_type": "indirect", "valence_top_at": "zone-boundary point k = (0.5, 0.5, 0.5)", "conduction_bottom_at": "zone-boundary point k = (0, 0.5, 0)", "least_direct_gap_eV": 3.45, "least_direct_gap_at": "zone-boundary point k = (0, 0.5, 0)", "band_gap_with_spin_orbit_eV": 3.26}, "ground_state": {"method": "r²SCAN+rVV10", "program": "dft", "energy_above_hull_meV_per_atom": 197, "band_gap_eV": 1.97, "magnetic_order": "none"}, "notes_on_the_results": {"notes": ["The gap with spin–orbit coupling is HSE06's, less the 0.06 eV that the coupling takes from the gap in r²SCAN on this structure.", "The remaining notes are on the crystal's structure and ground state.", "The crystal's relaxation moved far from the starting structure.", "Its cell's a ends 13% longer than in the measured structure from which it began, which is beyond the usual error."]}, "run_times": {"this_property": ["HSE06 single point with band energies (37 atoms, 36 k-points, bands at 6 k-points): 24 s on 32 vCPUs (AMD EPYC).", "r²SCAN single point, 2 runs (37 atoms): 7 s (36 k-points) and 16 s (120 k-points) on 16 vCPUs (AMD EPYC).", "r²SCAN single point with band energies, 3 runs (37 atoms, 36 k-points): from 12 s (bands at 30 k-points) to 14 s (bands at 126 k-points) on 16 vCPUs (AMD EPYC), summing to 38 s.", "r²SCAN+SOC single point with band energies (37 atoms, 36 k-points, with a search for the band edges over many further k-points): 30 s on 16 vCPUs (AMD EPYC).", "Together these used 37 vCPU-minutes.", "Of these, the runs added for a study of the band edges with spin–orbit coupling (methods run: r²SCAN, r²SCAN+SOC) used 24 vCPU-minutes.", "A calculation may also rest on runs that weren't added for it."]}}